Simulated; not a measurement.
{"formula": "Ag2AuGe", "space_group": "C2/c", "property": "electric field gradients and quadrupole couplings", "method": {"name": "r²SCAN", "program": "dft", "known_error": "These runs use's own PAW data, which differ from the ground state's."}, "notes": ["The gradients are for atoms at rest. Vzz is the tensor's principal value of largest size. A coupling is the size of eQVzz/h, for the isotope's tabulated quadrupole moment Q (Stone, IAEA, INDC(NDS)-0833, 2021).", "Spin–orbit coupling is left out, which can move the gradients at and beside Au. In our tests it moved some heavy elements' by next to nothing, and Bi's in Bi₂Se₃ by over half."], "caution": "Some of these results are doubtful; see the notes after them.", "values": {"sites": {"Ag": {"Vzz_1e21_V_per_m2": 2.05, "asymmetry": 0.73}, "Au": {"Vzz_1e21_V_per_m2": 15.7, "asymmetry": 0.01, "Vzz_axis": "along c", "isotope": "197Au", "quadrupole_coupling_size_MHz": 208, "highest_NQR_line_MHz": 104}, "Ge": {"Vzz_1e21_V_per_m2": 12.5, "asymmetry": 0.68, "isotope": "73Ge", "quadrupole_coupling_size_MHz": 59.1, "highest_NQR_line_MHz": 9.47}}}, "structure": {"cell": {"a": 9.792, "b": 5.163, "c": 5.904, "beta": 106.26}, "sites": [["Ag", "8f", 0.2318, -0.0024, 0.1127], ["Au", "4e", 0, 0.7588, 0.25], ["Ge", "4e", 0, 0.2603, 0.25]], "relaxed_in": "r²SCAN", "starting_structure": "a calculated one from the Alexandria database"}, "ground_state": {"method": "r²SCAN", "program": "dft", "energy_above_hull_meV_per_atom": 137, "magnetic_order": "none"}, "notes_on_the_results": {"notes": ["By Löwdin's projections in the DFT code, Au's d orbitals hold 9.66 electrons, and dxy + dx²−y² − (dxz + dyz)/2 − dz² is −0.02, with z along the axis of Vzz. These counts move charge from anions to cations, so they compare only between sites with like neighbours, and to about 0.03 electron. A positive imbalance makes Vzz more positive, but uneven p orbitals, which aren't counted, often outweigh it.", "The gradient at Au is less sure than the known error says. Those of linear gold(I) were 11 to 38% too small, and those of square-planar gold(III) up to 1.9 mm/s off, most of all where the measured one is near zero.", "At Ag and Ge, a coarser mesh of k-points may change the gradient by up to a quarter, or by 0.04 × 10²¹ V/m² where it is small."]}, "run_times": {"this_property": ["r²SCAN single point with electric field gradients (8 atoms, 3,072 k-points): 77 s on 16 vCPUs (Intel Xeon).", "r²SCAN single point with electric field gradients on a coarser k-mesh as a check (8 atoms, 1,617 k-points): 1.8 min on 4 vCPUs (Intel Xeon).", "r²SCAN single point (8 atoms, 672 k-points): 23 s on 16 vCPUs (Intel Xeon).", "Together these used 34 vCPU-minutes."]}}